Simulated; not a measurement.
{"formula": "K2FeCl2F2", "space_group": "C2/m", "property": "refractive index and optical absorption", "method": {"name": "r²SCAN+U by independent particles, moved to HSE06's gap, without excitons, local fields, phonons or spin–orbit coupling", "program": "dft", "known_error": "We have no test on magnets, and in our tests on 54 other crystals with direct gaps over 1.2 eV, it missed the refractive index measured below the gap by 3% on average."}, "notes": ["In a magnet one shift for all transitions is crude, and those within an ion's own shell, which colour many such crystals, are missing.", "The onsets share the error of HSE06's gap. In our tests on 44 magnetic insulators of 3d metals, HSE06 missed the measured gap, mostly an edge of absorption, by 0.7 eV on average, and was usually too wide.", "Coordinates of k are in the reciprocal axes of the conventional cell.", "The remaining notes are on the crystal's structure and ground state.", "In our tests on five chlorides and bromides, the gap in r²SCAN with a U was up to 1.5 eV too narrow. We have tested no fluoride, whose gap may be several eV too narrow.", "r²SCAN+U can choose the wrong magnetic order, or give one to a crystal that really has none."], "caution": "Some of these results are doubtful; see the notes after them.", "values": {"refractive_index_at_long_wavelengths": 1.6, "electronic_permittivity": 2.56, "refractive_index_at_589_nm": 1.62, "refractive_index_at_589_nm_by_polarisation": {"at 15° from a": 1.59, "at 16° from c": 1.63, "along b": 1.65}, "birefringence_at_long_wavelengths": 0.052, "birefringence_at_589_nm": 0.058, "abbe_number": 48, "onset_of_direct_absorption_at_1_per_μm_eV": 4.75, "onset_above_band_gap_eV": 0.5, "onset_of_direct_absorption_at_10_per_μm_eV": 6.58, "direct_absorption_at_589_nm_per_μm": 0, "efficiency_of_an_ideal_solar_cell_0.5_μm_thick_by_direct_absorption_percent": 0.0}, "structure": {"cell": {"a": 12.4, "b": 3.874, "c": 7.106, "beta": 120.91}, "sites": [["K", "4i", 0.18, 0, 0.7128], ["Fe", "2a", 0, 0, 0], ["Cl", "4i", 0.4507, 0, 0.7152], ["F", "4i", 0.1722, 0, 0.0742]], "relaxed_in": "r²SCAN+U (U = 2.5 eV on Fe)", "starting_structure": "a calculated one from the Alexandria database"}, "ground_state": {"method": "r²SCAN+U", "program": "dft", "energy_above_hull_meV_per_atom": 0, "magnetic_order": "ferromagnetic", "kind_of_order_is_decided_in_this_method": false}, "notes_on_the_results": {"notes": ["Every transition is moved up by 0.59 eV, which makes the least direct gap 4.54 eV, as in HSE06. The band gap in HSE06 is 4.25 eV, and without phonons nothing is absorbed between the two.", "The transition across r²SCAN+U's least direct gap, at the zone-boundary point k = (0.5, 0.5, 0), is forbidden or nearly so: its Kane energy 2|p|²/m is under 0.01 eV. The first transition at that point whose mean Kane energy is 1 eV or more lies 2.96 eV higher.", "Some polarisation reaches 1 per μm at 4.71 eV, but from 4.98 to 6.28 eV none does, and only at 6.56 eV do they all. The first polarisation lies along b and the last nearly perpendicular to the bc plane, 90° apart. In between, the strongest absorption falls back to 0.00 per μm, at 5.14 eV.", "Up to 12 eV, the mean ε₂, smoothed by 0.1 eV, has peaks of 0.24 at 4.9 eV, 1.2 at 6.8 eV, 3.2 at 9.8 eV and 3.0 at 10.9 eV.", "A weaker band lies below the main absorption, and the onset at 1 per μm may be either's.", "The remaining notes are on the crystal's structure and ground state.", "The magnetic order is undecided, since the lowest states are too close to rank with confidence.", "The gap depends on the order: in r²SCAN+U and on the same k-points, another state, with opposed spins and no net moment, has a gap that is 0.09 eV wider."]}, "run_times": {"this_property": ["HSE06 single point with band energies, 2 runs (7 atoms, 45 k-points, bands at 6 k-points, spin-polarised): 38 to 40 s each on 16 vCPUs (Intel Xeon).", "PBEsol+U single point, 2 runs (7 atoms, 24 k-points, spin-polarised): 8 s each on 4 vCPUs (Intel Xeon).", "PBEsol+U search for the lowest filling of the orbitals (7 atoms, 24 k-points, spin-polarised, light settings): 19 s on 4 vCPUs (Intel Xeon).", "r²SCAN+U single point with independent-particle optics (7 atoms, 300 k-points, 67 bands, k·p interpolation between the k-points, spin-polarised): 60 s on 16 vCPUs (Intel Xeon).", "r²SCAN+U single point with independent-particle optics (7 atoms, 300 k-points, 1 k-point for the optics, 21 empty bands, spin-polarised): 42 s on 16 vCPUs (Intel Xeon).", "Together these used 50 vCPU-minutes."]}}